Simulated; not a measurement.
{"formula": "Ga3AlSb4", "space_group": "P-43m", "property": "band gap's change with temperature", "method": {"name": "the non-adiabatic theory of Allen, Heine and Cardona, with r²SCAN's electrons and harmonic phonons from displaced atoms in a supercell, and a learned potential's thermal expansion", "program": "VASP 6.6.1, with our DFT code for the Born charges, the electronic permittivity and the expansion's effect on the gap; UPET 0.3.1 for the learned potentials; phonopy 4.13.0 to test the phonons; and our own scripts for the force constants, the longest polar waves, Fröhlich's estimate and the expansion", "known_error": "In our tests on tetrahedral group IV, III–V and II–VI semiconductors, 12 slopes near 300 K were typically 12% off measurement, mostly too gentle, and 15 zero-point shifts 40% off (most against the values in Miglio et al., arXiv:2011.12765), mostly too large in size, but other crystals may err far more: in LiH the method missed nearly all of the gap's measured fall from 0 to 300 K."}, "notes": ["Each shift, and each change of the cell, is from the static crystal, whose atoms are at rest. A band edge's shift is positive upward in energy. The edges' wave vectors are the ground state's, and a real or warm crystal may order its valleys otherwise. Excitons, spin–orbit coupling and the phonons' anharmonicity are left out.", "The thermal expansion is by the quasi-harmonic approximation to first order, in the learned potential PET-OMAD, on a structure that the potential relaxed and DFT didn't. Its strains are put on the cell that is given, and DFT gives their effect on the gap.", "Such potentials' expansions are typically 10 to 20% off measurement, and sometimes far more.", "The phonons were calculated in one supercell, of 64 atoms and with one wave vector for its electrons, and interpolated to a mesh of 12×12×12, with a correction for longer polar waves.", "With Sb, spin–orbit coupling can change an edge and its shift.", "The vibrations are calculated without rVV10, in the cell that was relaxed with it.", "Fröhlich's binding, αħω, is what the field of the polar phonons alone would give a carrier at its band edge, and is only for comparison. Its mass is the square of the mean of √m over directions and over the edge's bands, a polar phonon's energy from the edge.", "The gap at 300 K is the ground state's gap without spin–orbit coupling plus the shift, so it has that gap's error.", "The remaining notes are on the crystal's structure and ground state.", "Without spin–orbit coupling, a narrow gap in r²SCAN+rVV10 of a compound of Sb, Te, Hg or Tl can be too wide as well as too narrow.", "With spin–orbit coupling a gap in r²SCAN+rVV10 is usually too narrow, so it needn't be nearer the real one than the gap without."], "caution": "Some of these results are doubtful; see the notes after them.", "structure": {"cell": {"a": 6.119}, "sites": [["Ga", "3c", 0, 0.5, 0.5], ["Al", "1a", 0, 0, 0], ["Sb", "4e", 0.2507, 0.2507, 0.2507]], "relaxed_in": "r²SCAN+rVV10", "starting_structure": "an ordered model of a disordered alloy, made by putting other elements into a structure from the Materials Project or the Crystallography Open Database and relaxing it with the learned potential PET-OMat"}, "values": {"slope_at_300_K_meV_per_K": -0.31, "zero_point_shift_meV": -37, "shift_at_300_K_meV": -106, "change_from_0_to_300_K_meV": -69, "band_gap_at_300_K_in_r²SCAN+rVV10_eV": 0.62, "by_vibrations_at_a_fixed_lattice": {"slope_at_300_K_meV_per_K": -0.27, "zero_point_shift_meV": -29, "shift_at_300_K_meV": -92}, "by_thermal_expansion": {"slope_at_300_K_meV_per_K": -0.04, "zero_point_shift_meV": -9, "shift_at_300_K_meV": -14}, "valence_edge_at_a_fixed_lattice": {"at": "Γ", "slope_at_300_K_meV_per_K": 0.13, "zero_point_shift_meV": 16, "shift_at_300_K_meV": 44}, "conduction_edge_at_a_fixed_lattice": {"at": "R", "slope_at_300_K_meV_per_K": -0.14, "zero_point_shift_meV": -13, "shift_at_300_K_meV": -48}, "frohlich_coupling": {"hole": 0.067, "electron": 0.046}, "frohlich_binding_meV": {"hole": 2, "electron": 1}, "frohlich_mass_m_e": {"hole": 0.31, "electron": 0.15}, "mean_electronic_permittivity": 13.6, "mean_static_permittivity": 14.8, "mean_polar_phonon_meV": 31, "mean_phonon_meV": 20, "rms_displacement_along_one_axis_pm": {"Al": {"0 K": 5.4, "300 K": 10.3}, "Ga": {"0 K": 4.5, "300 K": 10.4}, "Sb": {"0 K": 3.8, "300 K": 9.6}}, "volume_change_in_a_learned_potential_percent": {"0 K": 0.36, "300 K": 0.59}}, "ground_state": {"method": "r²SCAN+rVV10", "program": "our DFT code", "energy_above_hull_meV_per_atom": 2, "band_gap_eV": 0.72, "band_gap_with_spin_orbit_eV": 0.5, "magnetic_order": "none"}, "notes_on_the_results": {"notes": ["A second learned potential, PET-MAD, gives its own expansion, likewise of a structure that it relaxed, which moves the gap by −9 meV at 0 K and −17 meV at 300 K, with a slope of −0.046 meV/K.", "Halving that mesh moves the shifts at 0 and 300 K by 3 and 1 meV, and the slope by 0.01 meV/K.", "Another valley lies close to the conduction edge, and may shift differently.", "In VASP's runs for the vibrations, the gap between the wave vectors of the ground state's edges is 0.73 eV before any shift."]}, "run_times": {"this_property": ["Our DFT code, r²SCAN single point (8 atoms, 256 k-points): 10 s on 4 vCPUs (AMD EPYC).", "Our DFT code, r²SCAN DFPT permittivity and Born charges with their ground state (8 atoms, 256 k-points, 256-point k-mesh for the density and further k-points of its own for the field's response): 25 s on 16 vCPUs (AMD EPYC).", "The learned potential PET-OMAD, relaxation, and quasi-harmonic phonons in supercells (8-atom unit cell): 55 s on 4 vCPUs (AMD EPYC).", "Our DFT code, r²SCAN+rVV10 single point, 7 runs (8 atoms, 256 k-points): 8 to 11 s each on 4 vCPUs (AMD EPYC), summing to 67 s.", "Our DFT code, r²SCAN+rVV10 single point with band energies, 9 runs (8 atoms, 5×5×5 k-mesh): from 7 s (bands at 2 k-points) to 13 s (bands at 26 k-points) on 4 vCPUs, summing to 1.7 min.", "The learned potential PET-MAD, relaxation, and quasi-harmonic phonons in supercells (8-atom unit cell): 65 s on 4 vCPUs (Intel Xeon)."]}}